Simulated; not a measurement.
{"formula": "Tl4Zn3F10", "space_group": "I4/mmm", "property": "spin–orbit splittings at the band edges", "method": {"name": "r²SCAN with spin–orbit coupling", "program": "dft", "known_error": "In our tests on 11 semiconductors with no atom heavier than tellurium, r²SCAN's split-off energies were typically 5% under the measured ones (in Carrier and Wei, arXiv:cond-mat/0403409), while its gaps are usually too narrow, and its spin splittings have had only one test against measurement (Sakano et al., arXiv:1205.3005)."}, "notes": ["The bands, and so the gap, were made self-consistent with spin–orbit coupling, with no atom moved.", "The crystal has an inversion, which with time reversal keeps every level twofold, so no band's spins are split.", "Coordinates of k are in the reciprocal axes of the conventional cell.", "The remaining notes are on the crystal's structure and ground state.", "Without spin–orbit coupling, the gap in r²SCAN of a halide of Tl or Pb is typically about 10% too narrow.", "With spin–orbit coupling a gap in r²SCAN is usually too narrow, so it needn't be nearer the real one than the gap without."], "values": {"r²SCAN_gap_without_the_coupling_eV": 4.16, "r²SCAN_gap_with_the_coupling_eV": 3.96, "valence_top_at": "zone-boundary point k = (0.5, 0, 0.5)", "conduction_bottom_at": "near k = (0.46, 0, 1)", "valence_spin_splitting_meV": 0, "valence_spin_splitting_coefficient_α_eV_Å": 0, "conduction_spin_splitting_meV": 0, "conduction_spin_splitting_coefficient_α_eV_Å": 0}, "structure": {"cell": {"a": 4.113, "c": 30.446}, "sites": [["Tl", "4e", 0, 0, 0.2967], ["Tl", "4e", 0, 0, 0.4322], ["Zn", "2a", 0, 0, 0], ["Zn", "4e", 0, 0, 0.1355], ["F", "4c", 0, 0.5, 0], ["F", "4e", 0, 0, 0.0677], ["F", "4e", 0, 0, 0.2008], ["F", "8g", 0, 0.5, 0.1359]], "relaxed_in": "r²SCAN", "starting_structure": "a calculated one from the Alexandria database"}, "ground_state": {"method": "r²SCAN", "program": "dft", "energy_above_hull_meV_per_atom": 0, "magnetic_order": "none"}, "notes_on_the_results": {"notes": ["Without the coupling, neither edge is a threefold level that lies clear of the other bands, so no split-off energy is given."]}, "run_times": {"this_property": ["r²SCAN+SOC single point with band energies (17 atoms, 49 k-points, with a search for the band edges over many further k-points): 12 s on 16 vCPUs (AMD EPYC)."]}}